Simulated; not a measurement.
{"series": "Core levels of the products of the adsorption of the methylaluminium chlorides on bare RuAl(110)", "what_changes": "the number of Cl", "about": "These values are gathered from the members' own records, and the series may have further members that aren't given here. A pair of members is compared in the methods that have both. The methods disagree on it if two put it in opposite orders, each by more than any stated margin, and it's otherwise too close to tell if one is within that margin. Signs are counted likewise. A percentage is null where the mean size is within the margin. Agreement between methods doesn't show that they're right.", "quantities": [{"quantity": "Al 2p3/2 binding energy from the Fermi level, in eV", "methods_and_checks": ["Plane-wave PAW DFT in VASP 6.6.1, as the difference of total energies with and without a core hole, corrected on a surface for the hole's periodic images. Each functional takes the same structure, which r²SCAN+rVV10 in our DFT code relaxed, mostly from a learned potential's proposal. Each element's binding energies are tied to one measured line, so the functionals' agreement on their size shows little, and it's their changes between members that test them. The runs have a frozen core, and on our test molecules r²SCAN's 2p shifts of Al, Si, P and S were on average 6 to 7% larger than all-electron PySCF's, by up to 0.6 eV, and some metals' were off by as large a share or more. A small shift whose initial- and final-state parts nearly cancel can be off by a larger one. A member with unlike atoms of an element gives the sort that its note names. Unless the quantity names an element, that atom can be of another element from one member to the next, as the one that binds comes first. Outside metals each face has its own zero, its vacuum level, so a change of binding energy between faces includes that of their potentials, and spectra wouldn't show it as it stands. Members can differ in their site and coverage, and their own records have the known errors."], "members": [{"member": "AlMe2Cl", "note": "2p3/2 of Al in C2H6Al, bonded to 2 C, and to 2 Ru of the surface; its sort is unchecked against measurements", "r²SCAN": 72.59, "RPBE": 72.64, "PBEsol": 72.61}, {"member": "AlMeCl2", "note": "2p3/2 of Al in CH3AlCl, bonded to C and Cl, and to 2 Ru of the surface; its sort is unchecked against measurements", "r²SCAN": 72.85, "RPBE": 72.88, "PBEsol": 72.86}, {"member": "AlCl3", "note": "2p3/2 of Al in AlCl2, bonded to 2 Cl, and to 2 Ru of the surface; its sort is unchecked against measurements", "r²SCAN": 73.34, "RPBE": 73.32, "PBEsol": 73.29}], "agreement": {"margin": 0.1, "all methods": {"on_each_member's_sign": {"agree": 3, "disagree": 0}, "on_each_pair's_order": {"agree": 3, "disagree": 0}}, "RPBE against r²SCAN": {"on_each_member's_sign": {"agree": 3, "disagree": 0}, "on_each_pair's_order": {"agree": 3, "disagree": 0}, "mean_difference": 0.02, "mean_absolute_difference_as_percent_of_the_mean_size": 0.0, "mean_absolute_difference_in_changes_between_members_as_percent_of_their_mean_size": 9.3}, "PBEsol against r²SCAN": {"on_each_member's_sign": {"agree": 3, "disagree": 0}, "on_each_pair's_order": {"agree": 3, "disagree": 0}, "mean_difference": -0.00667, "mean_absolute_difference_as_percent_of_the_mean_size": 0.0, "mean_absolute_difference_in_changes_between_members_as_percent_of_their_mean_size": 9.3}}}, {"quantity": "shift of the named atom's line from the free molecule's, in eV", "methods_and_checks": ["Plane-wave PAW DFT in VASP 6.6.1, as the difference of total energies with and without a core hole, corrected on a surface for the hole's periodic images. Each functional takes the same structure, which r²SCAN+rVV10 in our DFT code relaxed, mostly from a learned potential's proposal. Each element's binding energies are tied to one measured line, so the functionals' agreement on their size shows little, and it's their changes between members that test them. The runs have a frozen core, and on our test molecules r²SCAN's 2p shifts of Al, Si, P and S were on average 6 to 7% larger than all-electron PySCF's, by up to 0.6 eV, and some metals' were off by as large a share or more. A small shift whose initial- and final-state parts nearly cancel can be off by a larger one. A member with unlike atoms of an element gives the sort that its note names. Unless the quantity names an element, that atom can be of another element from one member to the next, as the one that binds comes first. Outside metals each face has its own zero, its vacuum level, so a change of binding energy between faces includes that of their potentials, and spectra wouldn't show it as it stands. Members can differ in their site and coverage, and their own records have the known errors."], "members": [{"member": "AlMe2Cl", "note": "2p3/2 of Al in C2H6Al, bonded to 2 C, and to 2 Ru of the surface; counted from free AlMe2Cl's Al bonded to 2 C and Cl; its sort is unchecked against measurements", "r²SCAN": -3.12, "RPBE": -3.11, "PBEsol": -2.96}, {"member": "AlMeCl2", "note": "2p3/2 of Al in CH3AlCl, bonded to C and Cl, and to 2 Ru of the surface; counted from free AlMeCl2's Al bonded to C and 2 Cl; its sort is unchecked against measurements", "r²SCAN": -3.94, "RPBE": -3.9, "PBEsol": -3.73}, {"member": "AlCl3", "note": "2p3/2 of Al in AlCl2, bonded to 2 Cl, and to 2 Ru of the surface; counted from free AlCl3's Al bonded to 3 Cl; its sort is unchecked against measurements", "r²SCAN": -4.55, "RPBE": -4.49, "PBEsol": -4.32}], "agreement": {"margin": 0.1, "all methods": {"on_each_member's_sign": {"agree": 3, "disagree": 0}, "on_each_pair's_order": {"agree": 3, "disagree": 0}}, "RPBE against r²SCAN": {"on_each_member's_sign": {"agree": 3, "disagree": 0}, "on_each_pair's_order": {"agree": 3, "disagree": 0}, "mean_difference": 0.0367, "mean_absolute_difference_as_percent_of_the_mean_size": 0.9, "mean_absolute_difference_in_changes_between_members_as_percent_of_their_mean_size": 3.5}, "PBEsol against r²SCAN": {"on_each_member's_sign": {"agree": 3, "disagree": 0}, "on_each_pair's_order": {"agree": 3, "disagree": 0}, "mean_difference": 0.2, "mean_absolute_difference_as_percent_of_the_mean_size": 5.2, "mean_absolute_difference_in_changes_between_members_as_percent_of_their_mean_size": 4.9}}}, {"quantity": "Cl 2p3/2 binding energy from the Fermi level, in eV", "methods_and_checks": ["Plane-wave PAW DFT in VASP 6.6.1, as the difference of total energies with and without a core hole, corrected on a surface for the hole's periodic images. Each functional takes the same structure, which r²SCAN+rVV10 in our DFT code relaxed, mostly from a learned potential's proposal. Each element's binding energies are tied to one measured line, so the functionals' agreement on their size shows little, and it's their changes between members that test them. The runs have a frozen core, and on our test molecules r²SCAN's 2p shifts of Al, Si, P and S were on average 6 to 7% larger than all-electron PySCF's, by up to 0.6 eV, and some metals' were off by as large a share or more. A small shift whose initial- and final-state parts nearly cancel can be off by a larger one. A member with unlike atoms of an element gives the sort that its note names. Unless the quantity names an element, that atom can be of another element from one member to the next, as the one that binds comes first. Outside metals each face has its own zero, its vacuum level, so a change of binding energy between faces includes that of their potentials, and spectra wouldn't show it as it stands. Members can differ in their site and coverage, and their own records have the known errors."], "members": [{"member": "AlMe2Cl", "note": "2p3/2 of Cl, bonded to Al and 2 Ru of the surface; its sort is unchecked against measurements", "r²SCAN": 198.85, "RPBE": 198.9, "PBEsol": 198.97}, {"member": "AlMeCl2", "note": "2p3/2 of Cl, bonded to Al and 2 Ru of the surface; its sort is unchecked against measurements", "r²SCAN": 198.86, "RPBE": 198.91, "PBEsol": 198.97}, {"member": "AlCl3", "note": "2p3/2 of Cl, bonded to Al and 2 Ru of the surface; its sort is unchecked against measurements", "r²SCAN": 198.84, "RPBE": 198.89, "PBEsol": 198.96}], "agreement": {"margin": 0.1, "all methods": {"on_each_member's_sign": {"agree": 3, "disagree": 0}, "on_each_pair's_order": {"agree": 0, "disagree": 0, "too_close_to_tell": 3}}, "RPBE against r²SCAN": {"on_each_member's_sign": {"agree": 3, "disagree": 0}, "on_each_pair's_order": {"agree": 0, "disagree": 0, "too_close_to_tell": 3}, "mean_difference": 0.05, "mean_absolute_difference_as_percent_of_the_mean_size": 0.0, "mean_absolute_difference_in_changes_between_members_as_percent_of_their_mean_size": null}, "PBEsol against r²SCAN": {"on_each_member's_sign": {"agree": 3, "disagree": 0}, "on_each_pair's_order": {"agree": 0, "disagree": 0, "too_close_to_tell": 3}, "mean_difference": 0.117, "mean_absolute_difference_as_percent_of_the_mean_size": 0.1, "mean_absolute_difference_in_changes_between_members_as_percent_of_their_mean_size": null}}}, {"quantity": "C 1s binding energy from the Fermi level, in eV", "methods_and_checks": ["Plane-wave PAW DFT in VASP 6.6.1, as the difference of total energies with and without a core hole, corrected on a surface for the hole's periodic images. Each functional takes the same structure, which r²SCAN+rVV10 in our DFT code relaxed, mostly from a learned potential's proposal. Each element's binding energies are tied to one measured line, so the functionals' agreement on their size shows little, and it's their changes between members that test them. The runs have a frozen core, and on our test molecules r²SCAN's 2p shifts of Al, Si, P and S were on average 6 to 7% larger than all-electron PySCF's, by up to 0.6 eV, and some metals' were off by as large a share or more. A small shift whose initial- and final-state parts nearly cancel can be off by a larger one. A member with unlike atoms of an element gives the sort that its note names. Unless the quantity names an element, that atom can be of another element from one member to the next, as the one that binds comes first. Outside metals each face has its own zero, its vacuum level, so a change of binding energy between faces includes that of their potentials, and spectra wouldn't show it as it stands. Members can differ in their site and coverage, and their own records have the known errors."], "members": [{"member": "AlMe2Cl", "note": "1s of C in C2H6Al, bonded to 3 H and Al, and to Ru of the surface; its sort is unchecked against measurements", "r²SCAN": 283.53, "RPBE": 283.61, "PBEsol": 283.66}, {"member": "AlMeCl2", "note": "1s of C in CH3AlCl, bonded to 3 H and Al; its sort is unchecked against measurements", "r²SCAN": 283.09, "RPBE": 283.2, "PBEsol": 283.21}], "agreement": {"margin": 0.1, "all methods": {"on_each_member's_sign": {"agree": 2, "disagree": 0}, "on_each_pair's_order": {"agree": 1, "disagree": 0}}, "RPBE against r²SCAN": {"on_each_member's_sign": {"agree": 2, "disagree": 0}, "on_each_pair's_order": {"agree": 1, "disagree": 0}, "mean_difference": 0.095, "mean_absolute_difference_as_percent_of_the_mean_size": 0.0, "mean_absolute_difference_in_changes_between_members_as_percent_of_their_mean_size": 6.8}, "PBEsol against r²SCAN": {"on_each_member's_sign": {"agree": 2, "disagree": 0}, "on_each_pair's_order": {"agree": 1, "disagree": 0}, "mean_difference": 0.125, "mean_absolute_difference_as_percent_of_the_mean_size": 0.0, "mean_absolute_difference_in_changes_between_members_as_percent_of_their_mean_size": 2.3}}}, {"quantity": "shift from the substrate's own line, of a surface atom that the species has changed, in eV", "methods_and_checks": ["Plane-wave PAW DFT in VASP 6.6.1, as the difference of total energies with and without a core hole, corrected on a surface for the hole's periodic images. Each functional takes the same structure, which r²SCAN+rVV10 in our DFT code relaxed, mostly from a learned potential's proposal. Each element's binding energies are tied to one measured line, so the functionals' agreement on their size shows little, and it's their changes between members that test them. The runs have a frozen core, and on our test molecules r²SCAN's 2p shifts of Al, Si, P and S were on average 6 to 7% larger than all-electron PySCF's, by up to 0.6 eV, and some metals' were off by as large a share or more. A small shift whose initial- and final-state parts nearly cancel can be off by a larger one. A member with unlike atoms of an element gives the sort that its note names. Unless the quantity names an element, that atom can be of another element from one member to the next, as the one that binds comes first. Outside metals each face has its own zero, its vacuum level, so a change of binding energy between faces includes that of their potentials, and spectra wouldn't show it as it stands. Members can differ in their site and coverage, and their own records have the known errors."], "members": [{"member": "AlMe2Cl", "note": "3d5/2 of surface Ru bonded to 6 Al and 4 Ru, and to C and Al of the species; its sort is unchecked against measurements", "r²SCAN": 0.24, "RPBE": 0.22, "PBEsol": 0.21}, {"member": "AlMeCl2", "note": "3d5/2 of surface Ru bonded to 6 Al and 4 Ru, and to Al of the species; its sort is unchecked against measurements", "r²SCAN": 0.01, "RPBE": 0.0, "PBEsol": 0.0}, {"member": "AlCl3", "note": "3d5/2 of surface Ru bonded to 6 Al and 4 Ru, and to Al of the species; its sort is unchecked against measurements", "r²SCAN": 0.06, "RPBE": 0.05, "PBEsol": 0.04}], "agreement": {"margin": 0.1, "all methods": {"on_each_member's_sign": {"agree": 1, "disagree": 0, "too_close_to_tell": 2}, "on_each_pair's_order": {"agree": 2, "disagree": 0, "too_close_to_tell": 1}}, "RPBE against r²SCAN": {"on_each_member's_sign": {"agree": 1, "disagree": 0, "too_close_to_tell": 2}, "on_each_pair's_order": {"agree": 2, "disagree": 0, "too_close_to_tell": 1}, "mean_difference": -0.0133, "mean_absolute_difference_as_percent_of_the_mean_size": 12.9, "mean_absolute_difference_in_changes_between_members_as_percent_of_their_mean_size": 4.3}, "PBEsol against r²SCAN": {"on_each_member's_sign": {"agree": 1, "disagree": 0, "too_close_to_tell": 2}, "on_each_pair's_order": {"agree": 2, "disagree": 0, "too_close_to_tell": 1}, "mean_difference": -0.02, "mean_absolute_difference_as_percent_of_the_mean_size": 19.4, "mean_absolute_difference_in_changes_between_members_as_percent_of_their_mean_size": 8.7}}}]}